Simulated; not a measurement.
{"formula": "La6NiAu2N", "space_group": "P2_1/c", "property": "Mössbauer parameters", "of": {"nucleus": "197Au"}, "method": {"name": "r²SCAN", "program": "dft", "known_error": "Those of linear gold(I) were 11 to 38% too small, and those of square-planar gold(III) up to 1.9 mm/s off, most of all where the measured one is near zero."}, "notes": ["Spin–orbit coupling is left out, which can move the gradients at and beside Au. In our tests it moved some heavy elements' by next to nothing, and Bi's in Bi₂Se₃ by over half.", "The line was fitted to shifts from −1.47 to +2.45 mm/s, so one outside that range may be further off."], "values": {"sites": {"Au": {"isomer_shift_mm_per_s": null, "quadrupole_splitting_mm_per_s": 1.8, "Vzz_1e21_V_per_m2": 15.5, "asymmetry": 0.78, "Vzz_axis": "at 50° to its shortest bond (to La)"}}}, "structure": {"cell": {"a": 6.948, "b": 7.527, "c": 12.522, "beta": 122.37}, "sites": [["La", "4e", 0.1423, 0.0293, 0.2673], ["La", "4e", 0.2559, 0.6827, 0.0608], ["La", "4e", 0.3782, 0.2086, 0.0559], ["Ni", "2a", 0, 0, 0], ["Au", "4e", 0.3115, 0.0894, 0.7614], ["N", "2d", 0.5, 0, 0.5]], "relaxed_in": "r²SCAN", "starting_structure": "a calculated one from the Alexandria database"}, "ground_state": {"method": "r²SCAN", "program": "dft", "energy_above_hull_meV_per_atom": 54, "magnetic_order": "none"}, "notes_on_the_results": {"notes": ["The parameters are for atoms at rest. Velocities are for the γ ray of 77.3 keV. The splitting has the sign of eQVzz, for the ground level's tabulated quadrupole moment Q of +547 mb (Stone, IAEA, INDC(NDS)-0833, 2021).", "At Au the isomer shift comes out as +7.39 mm/s.", "By Löwdin's projections in the DFT code, Au's d orbitals hold 9.54 electrons, and dxy + dx²−y² − (dxz + dyz)/2 − dz² is 0.00, with z along the axis of Vzz. These counts move charge from anions to cations, so they compare only between sites with like neighbours, and to about 0.03 electron. A positive imbalance makes Vzz more positive, but uneven p orbitals, which aren't counted, often outweigh it.", "The isomer shift is against a source in Pt, from the density at the nucleus by a straight line that is fitted to the measured shifts of 12 sites. It misses those by nearly a fifth of their range, so the shift isn't given as a value."]}, "run_times": {"this_property": ["r²SCAN single point with electric field gradients (20 atoms, 350 k-points): 2.8 min on 16 vCPUs (Intel Xeon).", "r²SCAN single point with electric field gradients on a coarser k-mesh as a check (20 atoms, 168 k-points): 2.8 min on 4 vCPUs (Intel Xeon).", "r²SCAN single point (20 atoms, 168 k-points): 34 s on 16 vCPUs (AMD EPYC).", "Together these used 65 vCPU-minutes."]}}